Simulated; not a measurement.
{"formula": "CmCu2P2", "space_group": "P-3m1", "property": "optical response and colour of a metal", "method": {"name": "r²SCAN", "program": "dft", "known_error": "In our tests on 21 metals, its reflectance near 633 nm missed the measured one by 4 percentage points in the median, but by 19 to 28 in copper, TiN and AuAl₂, and in an earlier test by 38 in VN."}, "notes": ["The spectrum is that of independent particles, without local fields or spin–orbit coupling. The free electrons' damping isn't calculated, but taken as 0.1 eV. The transitions between bands are smeared by 0.1 eV, and their lifetimes, which would smooth peaks and dips, are left out.", "A reflectance is a flat surface's at normal incidence, and the colour is that of its mirror reflection in daylight. They and ε are means over polarisations. The film is free-standing and has that mean ε, and the sunlight is AM1.5G. The sphere is far smaller than the wavelength, and a value for a range is a mean over photon energy.", "r²SCAN puts the filled d bands of Cu too high, so any transitions from them begin too low, in a true metal by some tenths of an eV. These are the figures of the magnetic order that is given, and can change much with that order. The plasma energy and colour can be far off if the moments are false. Correlation, which makes the electrons of a narrow f band heavier, is left out, so the real plasma energies are probably lower. r²SCAN misplaces the f levels of Cm, so the transitions from or to them are unreliable.", "The lowest plasmon is taken as the first energy at which ε₁ rises through zero with an ε₂ under 2, or under 5 if that zero is sharp. The strongest peak of energy loss can lie far higher. Over 8 eV ε₁ often grazes zero, so the plasmon can be many eV wide, and another zero could have counted. Its energy hasn't been tested against measurement.", "The remaining notes are on the crystal's structure and ground state.", "Nearly all the compounds of Cm from which the hull is built are copies of like elements' compounds, so a missing competing phase is likelier than usual.", "r²SCAN can choose the wrong magnetic order in a metal."], "values": {"unscreened_plasma_energy_of_free_electrons_eV": 4.61, "polarisation_of_plasmon_and_onset": "none, as they are those of the mean ε", "lowest_plasmon_eV": 17.78, "interband_onset_eV": null, "reflectance_percent": {"450 nm": 39, "550 nm": 39, "633 nm": 38, "650 nm": 38}, "permittivity_at_633_nm": {"ε1": 6.5, "ε2": 11}, "interband_ε2": {"0.5 eV": 18, "0.75 eV": 9.0, "1 eV": 6.0, "1.25 eV": 4.5, "1.5 eV": 4.9, "2 eV": 11, "3 eV": 10, "5 eV": 9.1}, "colour_CIELAB": {"L*": 69, "a*": 0, "b*": 0, "C*": 0}, "sunlight_absorbed_by_an_opaque_piece_percent": 54, "daylight_through_a_10_nm_film_percent": 37, "width_of_hyperbolic_range_eV": 0.0, "absorption_of_a_small_sphere_in_water_um2_per_um3": {"400 to 700 nm": 16, "700 to 1350 nm": 12}, "mean_interband_ε2_from_800_to_2500_nm": 7.4}, "structure": {"cell": {"a": 3.912, "c": 6.48}, "sites": [["Cm", "1a", 0, 0, 0], ["Cu", "2d", "1/3", "2/3", 0.369], ["P", "2d", "1/3", "2/3", 0.7321]], "relaxed_in": "r²SCAN", "starting_structure": "a guess, made by putting other elements into another crystal's structure, with its cell estimated from like compounds, by learned potentials and a fit to DFT's volumes"}, "ground_state": {"method": "r²SCAN", "program": "dft", "energy_above_hull_meV_per_atom": 0, "magnetic_order": "ferromagnetic"}, "notes_on_the_results": {"notes": ["The mean ε₁ first rises through zero at 1.36 eV, but with an ε₂ of 5.1 that is too damped to count as a plasmon. The lowest zero that is sharp, or has little loss, is the plasmon at 17.78 eV.", "Up to 8 eV, the mean ε₂ of the transitions between bands has local peaks of 12 at 2.1 eV and 9.5 at 5.5 eV. It is already over 1 at 0.3 eV, the lowest energy that is looked at, so no onset is given. A clear window, in which it stays under 1 just above the plasmon, is looked for only where the plasmon lies under 5 eV.", "At 633 nm, depending on the polarisation, it reflects 35% across c and 44% along c, a contrast of 9 points.", "Between 0.5 and 5 eV, a small sphere of it in water absorbs with its most prominent peak at 1.27 eV, where its cross-section for each volume is 23 μm² per μm³ and ε is −3.5 + 5.7i for the polarisation that absorbs most. By 5 eV that cross-section has risen further, to 40. The sphere's plasmon needs ε₁ near −3.5 and a small ε₂.", "From 5.75 eV to 6.00 eV, ε₁ is negative for one polarisation and positive for another, and that is the widest of several such stretches. But to count as hyperbolic it has to be larger in size than ε₂ in both, and no such range is 0.05 eV wide. Within that stretch it comes nearest at 5.92 eV, where ε is 0.49 + 9.1i across c and −0.44 + 8.8i along c."]}, "run_times": {"this_property": ["r²SCAN single point with independent-particle optics (5 atoms, 1,536 k-points, 39 empty bands, k·p interpolation between the k-points, spin-polarised): 21 min on 4 vCPUs (AMD EPYC)."]}}